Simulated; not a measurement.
{"formula": "Ba3Sn2P4", "space_group": "P2_1/c", "property": "surface energy and band edges", "of": {"face": "(1 0 0)", "termination": "Ba (out of BaSn), with half a plane of P at 2.06 Å, half a plane of P at 2.18 Å, Sn at 3.48 Å, 2 Ba at 3.87 Å, Sn (out of BaSn) at 4.25 Å and P at 5.48 Å beneath it as cut"}, "method": {"name": "r²SCAN+rVV10 on a slab, with HSE06 for the band edges that are marked so", "program": "dft", "known_error": "In our tests on ten faces, ionisation energies were on average 0.4 eV off in HSE06 and 0.8 in r²SCAN, and up to 1.1 and 1.7 too low (MgO), and seven faces' affinities 0.3 and 0.4 eV off on average, and up to 0.9 and 1.2; the surface energy is untested."}, "notes": ["The band edges are the crystal's own, and leave out the face's states in the gap.", "The cut isn't flat, but goes round some atoms.", "The cut breaks 15.9 Ba–P (3.23 to 3.47 Å) bonds per nm², for the two new faces together.", "The slab is bare and stoichiometric. A learned potential (PET-OMat) chose its cut and starting positions, from which r²SCAN+rVV10 relaxed it, with its middle held. A reconstruction may have been missed.", "The values leave out spin–orbit coupling."], "caution": "Some of these results are doubtful; see the notes after them.", "values": {"surface_energy_J_per_m2": 0.85, "ionisation_energy_eV": 1.67, "electron_affinity_eV": 0.59, "ionisation_energy_hse06_eV": 1.78, "electron_affinity_hse06_eV": 0.32, "gap_at_face_eV": 0.28, "empty_surface_states_below_conduction_bottom_eV": 0.8, "tensile_surface_stress_averaged_over_directions_N_per_m": 0.4, "outer_atoms_move_out_from_slab_middle_A": {"Ba": -0.5}}, "structure": {"cell": {"a": 7.915, "b": 19.515, "c": 7.745, "beta": 112.54}, "sites": [["Ba", "4e", 0.2082, 0.1823, 0.0068], ["Ba", "4e", 0.2604, 0.0664, 0.5129], ["Ba", "4e", 0.2633, 0.5597, 0.5092], ["Sn", "4e", 0.2098, 0.6217, 0.0214], ["Sn", "4e", 0.3158, 0.7421, 0.8919], ["P", "4e", 0.0014, 0.553, 0.7528], ["P", "4e", 0.0425, 0.682, 0.2125], ["P", "4e", 0.4933, 0.5647, 0.243], ["P", "4e", 0.4905, 0.2028, 0.7919]], "relaxed_in": "r²SCAN+rVV10", "starting_structure": "a calculated one from the Materials Project", "slab": {"atoms": 108, "thickness_A": 21.9, "surface_cell": {"a": 7.75, "b": 19.52, "gamma": 90.0}}}, "ground_state": {"method": "r²SCAN+rVV10", "program": "dft", "energy_above_hull_meV_per_atom": 0, "magnetic_order": "none"}, "notes_on_the_results": {"notes": ["The ionisation energy lies outside the usual range, so it may be wrong.", "The lowest of the face's empty states lies only 1.39 eV under the vacuum level, and so may reach well outside the face.", "The remaining notes are on the crystal's structure and ground state.", "At its size, the gap in r²SCAN+rVV10 is typically 20 to 40% too narrow, by our tests, and can be under half the real one."]}, "run_times": {"this_property": ["The learned potential PET-OMat, first guess at the structure, which DFT may not use (36 atoms): 8 s on 4 vCPUs (AMD EPYC).", "The learned potential PET-OMat, screening and relaxations of candidate slabs, 4 runs: from 72 s (at most 128 atoms, 1 face) to 7.6 min (at most 128 atoms, 13 faces) on 16 vCPUs (AMD EPYC), summing to 16 min.", "r²SCAN+rVV10 relaxation in a fixed cell, 5 runs (cell with vacuum): from 31 s (36 atoms, 9 k-points, 5 steps) to 3.0 min (108 atoms, 6 k-points, 7 steps) on 16 vCPUs (AMD EPYC), summing to 6.6 min.", "r²SCAN+rVV10 single point, 13 runs: from 14 s (36 atoms, 18 k-points) to 4.3 min (72 atoms, 49 k-points, cell with vacuum) on 16 vCPUs (AMD EPYC), summing to 14 min.", "r²SCAN+rVV10 single point with band energies, 4 runs: from 11 s (36 atoms, 10 k-points, bands at 1 k-point) to 4.0 min (108 atoms, 8 k-points, bands at 10 k-points, cell with vacuum) on 16 vCPUs (AMD EPYC), summing to 8.2 min.", "HSE06 single point with band energies (36 atoms, 6 k-points, bands at 3 k-points): 39 s on 32 vCPUs (AMD EPYC).", "HSE06 single point, 2 runs (72 atoms, cell with vacuum): 2.6 min (2 k-points) and 4.8 min (3 k-points) on 16 vCPUs (AMD EPYC).", "Together these used 14 vCPU-hours.", "These runs were for 4 cuts of its faces together."]}}